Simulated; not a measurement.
{"material": "amorphous SiO₂/largely crystalline HfO₂ with an oxide layer of 75% B and 25% Ag", "family": "dipole layers between amorphous silica and largely crystalline hafnia", "design": {"dopant": "Ag", "codopant": "B", "share": 75}, "added_cations_1e14_per_cm2": {"Ag": 1.81, "B": 5.44}, "method": "Learned potentials made this structure. NEP89 quenched the two films, and PET-MAD relaxed them, and then, with every mass set to 25 u, melted the middle of the stack at 5000 K, held it at 3200 K for 4.5 ps, cooled it to 1400 K in 9 ps and then to 100 K, and relaxed it. r²SCAN at 500 eV (PAW, Γ point, dipole correction) then relaxed it for up to 12 steps, towards 0.12 eV/Å. Atoms tagged 0 stayed where the potentials put them, and those tagged 2 moved as one body. The undoped stacks' and crystalline oxides' values were calculated beforehand in the DFT code, with the same PAW files. A threshold shift is the vacuum step of a blank, which is the same stack with a layer of HfO₂, less this stack's.", "check_against_measurements": "This method missed its check: for six elements, differences between mean shifts were 0.32 V off, where 0.25 was allowed and predicting no change gives 0.44. That supports a large change's direction, and not its size. The other quantities are unchecked. No measured shift was compared for Ag. No measured shift was compared for B.", "limits": "There is no silicon channel, gate metal or fixed charge, and the layer was put at the interface by hand. The potentials have no explicit long-range electrostatics. PET-MAD's energies favour large dipoles more than r²SCAN's do, so it probably exaggerates differences between layers. The slab's free faces can set its gap. The melt's height is fixed by an assumed volume for each oxide, which the added thickness mostly repeats.", "note": "This is one small glass. Its step scatters from glass to glass by 0.6 to 1.2 V, depending on the layer, so only the mean of many is a prediction. A state's shares are as the DFT code divides it among the atoms, and another division would give other shares.", "zero_of_the_shifts": "The blank only adds HfO₂ to HfO₂, which should shift nothing, yet its vacuum step lies 0.26 ± 0.05 V from that of the stack with no layer, for an unknown cause. So the zero of these shifts is unsure by about that much, and those from the blank were mostly more negative than the measured ones.", "threshold_shift_of_all_cells_V": {"mean": -0.613, "standard_error": 0.095, "cells": 127, "mean_from_the_stack_with_no_layer": -0.352}, "r2SCAN": {"vacuum_step_hafnia_less_silica_eV": -0.649, "slab_gap_eV": 3.257, "highest_filled_state_shares": {"Si": 0.01, "O": 0.4, "Hf": 0.02, "Ag": 0.57, "B": 0.01}, "lowest_empty_state_shares": {"Si": 0.08, "O": 0.49, "Hf": 0.02, "Ag": 0.42, "B": 0.0}, "threshold_shift_V": -1.326, "largest_force_left_eV_per_angstrom": 0.115, "dopants": {"Ag": {"effective_coordination_number": 5.07, "oxygen_bond_angstrom": 2.489, "share_of_its_oxygens_on_Si": 0.85, "share_of_its_oxygens_on_Hf": 0.31}, "B": {"effective_coordination_number": 2.96, "oxygen_bond_angstrom": 1.372, "share_of_its_oxygens_on_Si": 0.29, "share_of_its_oxygens_on_Hf": 0.65}}, "Si_O_Si_bridges": 43, "oxygens_on_one_Si": 10, "O_O_bonds": 0}, "structure_from_the_learned_potentials": {"cell_angstrom": [10.5, 10.5, 29.0], "elements": "Si Si O O O Si O Si Si O O Si O O Si O O O O O O Si O O Si Si Si Si O O O Si O O O O Si O Si O O O O O Si O O O Si O O Si O Si O O Si O O O Si O Si O O O O O Si O Si O O O O Hf O Hf O Hf O O Hf O Hf Hf O O Hf O O O Hf O Hf O Hf O O O Hf O Hf O Hf Hf O Hf O O O O O O O O O O O O Hf O O O O Hf Hf O O Hf O O O Hf Hf Hf O Hf O O Hf O O O O O Ag O O Ag B B O O O B O B B O B O", "tags": "011011000100011110110110101111011001110111111100100100111010000011000100212111112222122221121212211111221112212111212121221212121222212221112211111111111111111111", "positions_angstrom": [[5.265, 9.789, 6.49], [7.397, 5.912, 9.482], [2.917, 8.572, 14.02], [4.364, 3.748, 6.895], [8.415, 5.448, 10.643], [0.834, 6.173, 12.957], [2.082, 4.79, 7.546], [4.171, 7.804, 8.504], [0.012, 1.104, 7.217], [6.114, 3.014, 11.318], [4.382, 6.175, 8.223], [0.307, 8.926, 6.226], [2.952, 1.602, 7.7], [1.833, 9.196, 11.653], [7.551, 8.504, 10.699], [8.356, 2.011, 13.484], [3.991, 7.622, 16.625], [5.263, 8.869, 7.868], [9.504, 3.216, 11.22], [8.931, 0.695, 11.297], [6.665, 4.502, 9.016], [4.428, 8.602, 13.449], [1.806, 2.926, 9.484], [0.81, 10.486, 6.329], [0.86, 1.313, 14.248], [8.231, 9.89, 6.463], [1.537, 8.921, 13.23], [3.784, 5.698, 13.216], [3.499, 4.73, 14.526], [7.92, 6.771, 14.04], [0.596, 0.721, 8.715], [5.408, 3.562, 12.653], [2.417, 6.259, 12.612], [3.448, 6.298, 5.855], [4.139, 8.991, 5.564], [4.788, 6.981, 13.38], [3.223, 9.511, 10.891], [7.641, 1.839, 9.666], [2.056, 1.378, 9.033], [0.424, 7.731, 13.238], [9.062, 8.282, 10.073], [4.376, 9.485, 12.057], [6.61, 7.26, 10.055], [4.513, 2.514, 13.569], [9.806, 4.647, 10.587], [4.063, 2.893, 16.332], [1.498, 8.148, 5.435], [10.365, 4.466, 9.022], [9.336, 1.97, 12.252], [6.758, 9.815, 5.804], [2.825, 8.132, 7.645], [6.488, 2.987, 9.734], [8.307, 6.558, 8.315], [2.994, 7.885, 6.038], [3.746, 8.274, 9.976], [2.915, 0.423, 10.072], [3.563, 3.085, 14.809], [8.932, 0.849, 6.854], [0.424, 1.885, 12.765], [9.318, 9.075, 5.537], [3.603, 5.219, 7.115], [0.397, 2.699, 7.107], [4.455, 2.186, 7.502], [5.073, 0.924, 6.665], [4.284, 4.634, 12.067], [0.3, 5.475, 11.572], [5.297, 2.321, 8.901], [10.45, 8.149, 7.644], [1.056, 3.74, 8.216], [5.453, 9.391, 14.393], [9.045, 8.014, 8.474], [8.076, 9.159, 7.896], [2.128, 5.809, 23.505], [1.11, 10.245, 14.01], [9.124, 5.809, 23.502], [2.576, 8.572, 17.661], [0.729, 5.221, 17.807], [8.125, 7.672, 17.449], [6.226, 6.651, 16.532], [7.501, 0.525, 19.198], [9.117, 3.0, 23.561], [2.123, 0.559, 23.511], [0.375, 1.851, 23.139], [0.379, 0.597, 21.556], [8.394, 2.066, 15.615], [9.131, 9.688, 22.042], [9.129, 0.56, 23.513], [0.374, 3.324, 21.753], [3.876, 7.099, 23.138], [9.569, 1.833, 19.367], [5.501, 9.937, 19.912], [5.626, 8.249, 23.565], [10.288, 4.896, 16.032], [5.622, 0.559, 23.498], [3.612, 0.854, 19.434], [7.384, 0.592, 21.555], [2.127, 4.437, 22.034], [9.633, 4.591, 19.856], [2.177, 9.874, 19.938], [2.127, 4.704, 19.909], [7.256, 5.265, 15.163], [9.058, 9.878, 19.871], [9.121, 4.434, 22.036], [7.362, 5.845, 21.556], [0.308, 3.338, 18.835], [3.811, 5.923, 19.496], [6.854, 0.671, 15.099], [5.619, 4.439, 22.038], [2.128, 3.001, 23.562], [10.015, 3.156, 17.025], [2.126, 8.251, 23.564], [3.627, 10.284, 17.782], [1.824, 1.868, 19.136], [7.842, 1.164, 17.463], [7.38, 8.57, 21.753], [2.146, 2.267, 14.643], [5.621, 5.807, 23.516], [0.74, 9.864, 17.676], [3.864, 0.59, 21.55], [4.365, 5.465, 17.489], [5.627, 9.68, 22.035], [5.619, 2.999, 23.562], [5.344, 1.863, 18.912], [3.877, 8.566, 21.745], [9.284, 7.308, 18.95], [3.871, 1.85, 23.132], [5.334, 3.564, 17.799], [3.873, 3.313, 21.737], [8.758, 6.025, 16.528], [7.375, 7.098, 23.14], [0.379, 8.57, 21.743], [0.38, 5.846, 21.551], [7.369, 3.319, 21.743], [0.338, 0.294, 19.454], [0.379, 7.103, 23.134], [2.128, 9.687, 22.036], [3.88, 5.842, 21.554], [0.33, 6.247, 19.493], [4.977, 7.667, 19.195], [6.304, 4.394, 13.667], [7.372, 1.853, 23.134], [9.131, 8.249, 23.565], [5.264, 4.531, 19.694], [8.793, 4.016, 14.959], [1.06, 7.993, 16.416], [7.548, 8.28, 12.264], [2.081, 3.367, 11.862], [6.817, 9.04, 18.332], [6.82, 3.692, 16.578], [5.114, 0.56, 16.412], [5.706, 8.789, 19.136], [7.786, 8.008, 13.575], [7.114, 10.04, 10.305], [9.324, 8.918, 16.603], [10.198, 1.328, 15.321], [0.153, 8.924, 16.822], [2.164, 7.247, 19.107], [4.871, 6.625, 16.854], [6.734, 9.935, 14.592], [7.802, 9.112, 14.409], [7.885, 0.687, 10.417], [0.619, 5.286, 14.262]]}, "structure_after_r2SCAN": {"cell_angstrom": [10.5, 10.5, 29.0], "elements": "Si Si O O O Si O Si Si O O Si O O Si O O O O O O Si O O Si Si Si Si O O O Si O O O O Si O Si O O O O O Si O O O Si O O Si O Si O O Si O O O Si O Si O O O O O Si O Si O O O O Hf O Hf O Hf O O Hf O Hf Hf O O Hf O O O Hf O Hf O Hf O O O Hf O Hf O Hf Hf O Hf O O O O O O O O O O O O Hf O O O O Hf Hf O O Hf O O O Hf Hf Hf O Hf O O Hf O O O O O Ag O O Ag B B O O O B O B B O B O", "tags": "011011000100011110110110101111011001110111111100100100111010000011000100212111112222122221121212211111221112212111212121221212121222212221112211111111111111111111", "positions_angstrom": [[5.265, 9.789, 6.49], [7.411, 5.914, 9.505], [3.124, 8.577, 13.938], [4.364, 3.748, 6.895], [8.423, 5.411, 10.644], [1.008, 6.276, 12.8], [2.082, 4.79, 7.546], [4.171, 7.804, 8.504], [0.012, 1.104, 7.217], [6.208, 2.948, 11.272], [4.382, 6.175, 8.223], [0.307, 8.926, 6.226], [2.952, 1.602, 7.7], [1.924, 9.299, 11.672], [7.615, 8.572, 10.717], [8.475, 2.018, 13.42], [4.343, 7.832, 16.404], [5.263, 8.869, 7.868], [9.689, 3.294, 11.275], [9.048, 0.77, 11.195], [6.665, 4.502, 9.016], [4.607, 8.67, 13.32], [1.812, 2.927, 9.477], [0.81, 10.486, 6.329], [1.04, 1.393, 14.217], [8.231, 9.89, 6.463], [1.716, 8.994, 13.259], [3.942, 5.803, 13.014], [3.638, 4.871, 14.343], [8.172, 6.624, 13.544], [0.596, 0.721, 8.715], [5.507, 3.598, 12.551], [2.581, 6.36, 12.374], [3.448, 6.298, 5.855], [4.139, 8.991, 5.564], [4.979, 7.06, 13.178], [3.287, 9.56, 10.859], [7.724, 1.88, 9.569], [2.056, 1.378, 9.033], [0.607, 7.799, 13.244], [9.105, 8.292, 10.07], [4.498, 9.574, 11.95], [6.679, 7.285, 10.136], [4.563, 2.592, 13.45], [9.863, 4.712, 10.583], [4.289, 3.092, 16.181], [1.498, 8.148, 5.435], [10.365, 4.466, 9.022], [9.475, 1.987, 12.21], [6.758, 9.815, 5.804], [2.825, 8.132, 7.645], [6.529, 2.977, 9.684], [8.307, 6.558, 8.315], [2.994, 7.885, 6.038], [3.742, 8.276, 9.969], [2.958, 0.451, 10.036], [3.689, 3.245, 14.698], [8.932, 0.849, 6.854], [0.56, 1.832, 12.71], [9.318, 9.075, 5.537], [3.603, 5.219, 7.115], [0.397, 2.699, 7.107], [4.455, 2.186, 7.502], [5.073, 0.924, 6.665], [4.46, 4.71, 11.905], [0.368, 5.663, 11.426], [5.297, 2.321, 8.901], [10.45, 8.149, 7.644], [1.056, 3.74, 8.216], [5.612, 9.5, 14.241], [9.045, 8.014, 8.474], [8.076, 9.159, 7.896], [2.439, 6.043, 23.291], [1.412, 10.337, 14.072], [9.434, 6.043, 23.288], [2.919, 8.785, 17.433], [0.978, 5.291, 17.573], [8.463, 7.922, 17.002], [6.495, 6.707, 16.252], [7.868, 0.646, 19.088], [9.428, 3.233, 23.347], [2.433, 0.792, 23.297], [0.686, 2.084, 22.925], [0.69, 0.831, 21.342], [8.573, 2.155, 15.533], [9.441, 9.922, 21.828], [9.439, 0.794, 23.299], [0.685, 3.557, 21.539], [4.187, 7.332, 22.924], [9.77, 1.943, 19.209], [5.882, 10.15, 19.666], [5.936, 8.482, 23.351], [10.517, 4.961, 15.805], [5.932, 0.792, 23.284], [3.86, 1.095, 19.221], [7.694, 0.825, 21.341], [2.437, 4.67, 21.82], [9.894, 4.797, 19.659], [2.474, 10.068, 19.732], [2.43, 4.949, 19.705], [7.511, 5.316, 14.928], [9.416, 9.982, 19.667], [9.432, 4.668, 21.822], [7.672, 6.079, 21.341], [0.469, 3.476, 18.647], [4.095, 6.158, 19.298], [7.25, 0.498, 15.056], [5.93, 4.672, 21.824], [2.439, 3.235, 23.348], [10.088, 3.298, 16.889], [2.437, 8.485, 23.349], [3.923, 10.516, 17.579], [2.041, 2.064, 18.92], [7.952, 1.353, 17.357], [7.691, 8.803, 21.539], [2.249, 2.454, 14.595], [5.932, 6.04, 23.302], [1.093, 10.097, 17.461], [4.174, 0.823, 21.336], [4.606, 5.663, 17.286], [5.937, 9.914, 21.82], [5.929, 3.233, 23.348], [5.465, 2.178, 18.742], [4.188, 8.799, 21.531], [9.68, 7.48, 18.467], [4.182, 2.083, 22.917], [5.605, 3.816, 17.626], [4.184, 3.547, 21.523], [9.072, 6.241, 16.103], [7.686, 7.332, 22.925], [0.69, 8.803, 21.529], [0.691, 6.08, 21.336], [7.679, 3.553, 21.529], [0.658, 0.45, 19.246], [0.689, 7.336, 22.919], [2.438, 9.921, 21.822], [4.191, 6.076, 21.34], [0.64, 6.42, 19.219], [5.219, 7.913, 18.993], [6.426, 4.388, 13.569], [7.682, 2.086, 22.92], [9.442, 8.483, 23.351], [5.596, 4.806, 19.491], [9.038, 4.072, 14.734], [1.425, 8.252, 16.159], [7.631, 8.589, 12.311], [2.13, 3.45, 11.85], [7.174, 9.11, 18.123], [7.1, 3.8, 16.398], [5.442, 0.879, 16.25], [6.042, 8.969, 18.907], [7.903, 7.912, 13.48], [7.204, 10.099, 10.254], [9.704, 9.226, 16.306], [10.381, 1.414, 15.283], [0.521, 9.187, 16.566], [2.442, 7.444, 18.836], [5.158, 6.781, 16.617], [6.914, 9.795, 14.611], [7.786, 8.693, 14.636], [7.979, 0.742, 10.346], [0.881, 5.276, 14.032]]}, "run_times": ["melt and quench of 2 cells with the learned potential PET-MAD, 64 runs (162 atoms): 2,825 to 5,617 s each on 4 vCPUs (AMD EPYC, Intel Xeon).", "r²SCAN relaxation, 127 runs (162 atoms): 125 to 1,172 s each on 16 vCPUs (AMD EPYC, Intel Xeon).", "HSE06 single point, 4 runs (162 atoms): 470 to 717 s each on 16 vCPUs (AMD EPYC, Intel Xeon)."]}